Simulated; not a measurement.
{"formula": "Tl2HgMnCl6", "space_group": "C2/m", "property": "band gap", "method": {"name": "HSE06, without phonons or spin–orbit coupling, but for the values that name the coupling", "program": "dft", "known_error": "In our tests on 44 magnetic insulators of 3d metals, HSE06 missed the measured gap, mostly an edge of absorption, by 0.7 eV on average, and was usually too wide."}, "notes": ["Whether the gap is direct is judged in the zone of the magnetic cell, which is twice as large as the crystal's primitive cell and folds its bands.", "That is with the moments along c, and is only an estimate, since a magnet's band edges may be other states in the two methods.", "The remaining notes are on the crystal's structure and ground state.", "r²SCAN+U+rVV10 can choose the wrong magnetic order, or give one to a crystal that really has none."], "values": {"band_gap_eV": 2.37, "gap_type": "direct", "least_direct_gap_eV": 2.37, "band_gap_with_spin_orbit_eV": 2.36, "sizes_of_the_largest_moments_within_atomic_spheres_μB": {"Mn": 4.45}}, "structure": {"cell": {"a": 12.231, "b": 7.146, "c": 7.4, "beta": 126}, "sites": [["Tl", "4i", 0.2473, 0, 0.7354], ["Hg", "2a", 0, 0, 0], ["Mn", "2d", 0, 0.5, 0.5], ["Cl", "4i", 0.2534, 0, 0.1747], ["Cl", "8j", 0.0434, 0.2562, 0.306]], "relaxed_in": "r²SCAN+U+rVV10 (U = 1.7 eV on Mn)", "starting_structure": "a calculated one from the Open Quantum Materials Database"}, "ground_state": {"method": "r²SCAN+U+rVV10", "program": "dft", "energy_above_hull_meV_per_atom": 31, "band_gap_eV": 1.64, "band_gap_with_spin_orbit_eV": 1.63, "magnetic_order": "antiferromagnetic"}, "notes_on_the_results": {"notes": ["The gap with spin–orbit coupling is HSE06's, less the 0.01 eV that the coupling takes from the gap in r²SCAN+U+rVV10 on this structure."]}, "run_times": {"this_property": ["HSE06 single point with band energies (20 atoms, 18 k-points, bands at 1 k-point, spin-polarised): 42 s on 16 vCPUs (Intel Xeon)."]}}